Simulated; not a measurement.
{"formula": "Ti5Zn2Al", "space_group": "I4/mmm", "property": "phonon-limited electrical resistivity", "method": {"name": "An attempt at harmonic phonons and their coupling to the electrons by linear response in r²SCAN, without spin–orbit coupling, and then at the Boltzmann equation, whose result our own script scales to the converged plasma energy", "program": "dft", "known_error": "In our tests it gave 0.35 to 1.6 times the measured resistivities of 37 compounds, and typically 0.85 times."}, "notes": ["Spin fluctuations are left out, and if they are strong here they would add to the resistivity.", "The remaining notes are on the crystal's structure and ground state.", "r²SCAN can give a metal moments that are too large, or that the real one lacks, and can choose the wrong order."], "caution": "Some of these results are doubtful; see the notes after them.", "structure": {"cell": {"a": 4, "c": 16.051}, "sites": [["Ti", "2a", 0, 0, 0], ["Ti", "8g", 0, 0.5, 0.1286], ["Zn", "4e", 0, 0, 0.2502], ["Al", "2b", 0, 0, 0.5]], "relaxed_in": "r²SCAN", "starting_structure": "a calculated one from the Alexandria database"}, "values": {"resistivity_300K_microohm_cm": null}, "ground_state": {"method": "r²SCAN", "program": "dft", "energy_above_hull_meV_per_atom": 13, "magnetic_order": "ferrimagnetic", "kind_of_order_is_decided_in_this_method": false}, "notes_on_the_results": {"notes": ["No value is given. The ground state has moments, which a run in PBEsol didn't keep, and this calculation is of the crystal without them.", "The run's numbers follow all the same. They may be far off.", "The DFT code relaxed the crystal again in r²SCAN, where its volume is 1.0% smaller. Linear response gave its harmonic phonons and their coupling to the electrons, on a mesh that stands for a supercell 12 Å wide. The electrons' smearing of 0.4 eV, with which the phonons were calculated, can hide a weak charge-density wave. For the sums over the Fermi surface, the phonons and their coupling were interpolated onto a much denser mesh.", "By the Boltzmann equation, phonons give a perfect crystal 39.8 μΩ cm at 300 K, as the inverse of its mean conductivity. It is 30.2 in the plane of a and b, and 108 along c.", "Carriers, in r²SCAN: a plasma energy of 3.61 eV, 0.93 states per eV per atom at the Fermi level, and a root mean square speed of 0.29 × 10⁶ m/s. The plasma energy is a root mean square over directions. It is 4.13 in the plane of a and b, and 2.20 along c.", "Scattering: λ = 0.42, and λ_tr = 0.44 with each collision counted by how much it turns the current. Half of λ_tr comes from phonons under 23.5 meV. The lifetime, by Drude's formula, is 9.46 fs.", "In μΩ cm, the resistivity is 1207 λ_tr over the square of the plasma energy in eV, times 0.93 for how fully 300 K excites the phonons, and times 1.04 for the rest: the current favours the states that scatter least, and the bands change within kT of the Fermi level. With only the temperature and the phonons' excitation changed, as in Ziman's formula, it rises by 0.381% per K at 300 K, and falls to 4.58 μΩ cm at 77 K, where that formula errs high. Half of the resistivity at 77 K comes from phonons under 19.3 meV.", "The mean free path, weighted by the current, is 3.25 nm. A square wire 8 nm wide along a, the best of three directions at right angles, would have 39.3 μΩ cm, if its walls scatter every electron diffusely. Wires in other directions may differ: in our two tests on cubic metals, they gave up to 7% more in NiAl, and about twice as much in ReO₃.", "By Drude's formula, the resistivity is scaled from the plasma energy on the Fermi surface's mesh to the converged one. The mean free path isn't scaled, and its change with the mesh isn't given. With an eighth of the points on the mesh for the Fermi surface, the resistivity comes out within 1%, and the wire's differs by 1%. The density of states on the mesh for the Fermi surface is 4% below the converged one, so λ is probably about as much too low. The figure that is given for the states at the Fermi level is the converged one, and not the mesh's. The phonons' own mesh wasn't refined. The phonons were calculated directly at none of the wavevectors that would double the primitive cell, so an instability there could be missed.", "The remaining notes are on the crystal's structure and ground state.", "The magnetic order is undecided, since the lowest states are too close to rank with confidence."]}, "run_times": {"this_property": ["r²SCAN single point, 2 runs (8 atoms): 3 s (64 k-points) and 17 s (800 k-points) on 4 vCPUs.", "r²SCAN relaxation (8 atoms, 400 k-points, 6 steps): 16 s on 4 vCPUs (Intel Xeon 6975P-C).", "r²SCAN DFPT electron–phonon coupling with its ground state, Boltzmann resistivity and Eliashberg equations (8 atoms, 243 k-points, 9-point q-mesh, 4,608-point fine k- and q-mesh): 54 min on 16 vCPUs (Intel Xeon).", "Together these used 14 vCPU-hours."]}}